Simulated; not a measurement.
{"formula": "RbAcTiSe4", "space_group": "P2_1/m", "property": "electric field gradients and quadrupole couplings", "method": {"name": "r²SCAN+rVV10", "program": "dft", "known_error": "In our tests on 74 crystals, 83 quadrupole couplings of various elements lay typically 10% from the measured ones, and within 25% four times in five, though small ones can be far off."}, "notes": ["The gradients are for atoms at rest. Vzz is the tensor's principal value of largest size. A coupling is the size of eQVzz/h, for the isotope's tabulated quadrupole moment Q (Stone, IAEA, INDC(NDS)-0833, 2021). A site's number counts its element's sites in the structure's order.", "We haven't compared a gradient at Ac with measurement, so the known error doesn't cover it.", "The values leave out spin–orbit coupling.", "The remaining notes are on the crystal's structure and ground state.", "The gap in r²SCAN+rVV10 is typically 20 to 30% too narrow, by our tests."], "caution": "Some of these results are doubtful; see the notes after them.", "structure": {"cell": {"a": 7.167, "b": 7.019, "c": 9.36, "beta": 108.32}, "sites": [["Rb", "2e", 0.2214, 0.25, 0.4325], ["Ac", "2e", 0.2686, 0.25, 0.9489], ["Ti", "2e", 0.7082, 0.25, 0.8092], ["Se", "2e", 0.8986, 0.25, 0.0676], ["Se", "2e", 0.9104, 0.25, 0.6531], ["Se", "4f", 0.485, 0.5095, 0.769]], "relaxed_in": "r²SCAN+rVV10", "starting_structure": "a calculated one from the Alexandria database"}, "values": {"sites": {"Rb": {"Vzz_1e21_V_per_m2": 1.42, "asymmetry": 0.07, "isotope": "87Rb", "quadrupole_coupling_size_MHz": 4.58, "highest_NQR_line_MHz": 2.29}, "Ac": {"Vzz_1e21_V_per_m2": 17.4, "asymmetry": 0.61}, "Ti": {"Vzz_1e21_V_per_m2": -2.74, "asymmetry": 0.29, "Vzz_axis": "at 22° to its shortest bond (to Se)", "isotope": "49Ti", "quadrupole_coupling_size_MHz": 16.4, "highest_NQR_line_MHz": 3.48}, "Se1": {"Vzz_1e21_V_per_m2": 4.39, "asymmetry": 0.99}, "Se2": {"Vzz_1e21_V_per_m2": 3.16, "asymmetry": 0.87}, "Se3": {"Vzz_1e21_V_per_m2": -3.24, "asymmetry": 0.29}}}, "ground_state": {"method": "r²SCAN+rVV10", "program": "dft", "energy_above_hull_meV_per_atom": 2, "magnetic_order": "none"}, "notes_on_the_results": {"notes": ["Where the asymmetry is near 1, Vzz's sign and axis say little."]}, "run_times": {"this_property": ["r²SCAN+rVV10 single point with electric field gradients (14 atoms, 90 k-points): 39 s on 16 vCPUs (Intel Xeon)."]}}